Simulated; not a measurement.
{"fragment": "MeCp", "formula": "C6H7", "abbreviations": {"MeCp": "methylcyclopentadienyl, C6H7"}, "face": "Rh(211)", "about": "Part of a network of reactions for the thermal atomic layer deposition of Rh on itself. The slab was cut from the crystal at rev-vdW-DF2's lattice (a = 3.811 Å), and is 8.4 Å thick, with its lowest 50% of atoms held. It has (111) terraces three atoms wide, between (100) steps. In rev-vdW-DF2's tests of this slab with Cl, CO and an adatom, a finer k-mesh than the energies' moved an energy of adsorption by up to 0.02 eV (1.3%), a wider cell (where the site was the same) by 0.006 eV (0.4%), and more held layers by 0.03 eV (1.7%), where the percentages are of those energies' mean size. The clean slab has no moment in rev-vdW-DF2, but r²SCAN+rVV10 has a magnetic state that is 2 meV an atom lower, which isn't used.", "method": "Plane-wave PAW DFT. rev-vdW-DF2 made the structures and vibrations, from starts that learned potentials proposed, and r²SCAN+rVV10, optB88-vdW and RPBE are single points on those structures. optB88-vdW is close kin to rev-vdW-DF2, so their agreement shows little, and RPBE has no dispersion, so it binds large fragments too weakly. A star marks what is adsorbed. Each fragment is alone in its cell on a clean face, where a film that grows is crowded and rough. Energies are electronic, with no zero-point energy unless they say so. The slab is Rh72, with its lowest 36 atoms held, in a cell of 1.07 nm² by 25 Å, with a dipole correction. Its k-mesh is 2×2 shifted for structures and 3×3 for energies, which are extrapolated from a Gaussian smearing of 0.2 eV. Each energy had a search for lower electronic states. rev-vdW-DF2's also tested for a magnet, and the other methods have spin only where it found one. Free molecules and solids were relaxed in rev-vdW-DF2 too, in cells and meshes of their own, and each method has one cutoff for them and the slab. Atoms count as bonded within 1.22 times the sum of their covalent radii plus 0.1 Å, and hollows of different stacking aren't told apart. Wavenumbers are with the slab held still, so by the reduced mass the stretch of a bond to one of its atoms is too low, by up to about half where that atom is much the lighter.", "search": "The learned potential PET-MAD relaxed 112 starts, which were made by docking it at random sites. It then tried 96 changes to the lowest. Another learned potential relaxed 144 more starts. DFT relaxed 5 of the proposed structures.", "known_errors": ["Against 9 binding energies of H, O and small molecules on Ru, Rh and Ir, derived from measurements, the mean absolute error was 0.33 eV (29% of the mean size) in rev-vdW-DF2, 0.49 (43%) in r²SCAN+rVV10, 0.33 (29%) in optB88-vdW and 0.29 (25%) in RPBE. In rev-vdW-DF2, all of them were too strong. RPBE's error is mostly that of NH₃ and two alkanes, which it binds too weakly or not at all. In rev-vdW-DF2, 7 differences between them of over 0.2 eV (0.61 on average) were 25% off, and 100% had the right sign. So rev-vdW-DF2 missed our pass mark (0.2 eV and 25%, with differences under 50% off and 85% right in sign). Trends between faces are barely tested. No measured case had a halogen, a precursor or a large ligand, or was on Mo or a compound.", "A random 75 early fragments were searched again, about three times as hard and from another seed. In rev-vdW-DF2 that found a state over 0.1 eV lower (3% of a mean formation energy) in 6 of them, by at most 0.8 eV. The larger ones among them had had about 50 to 65 starts on PET-MAD, where later ones have 112."], "first_starts_that_became_something_else_on_PET-MAD": {"cyclo[C(CH3)CHCCHCH]* + H*": 5, "cyclo[C(CH3)CCHCHCH]* + H*": 4}, "formation_energy_eV": {"reaction": "6 CH4(g) → (MeCp)* + 8.5 H2(g)", "rev-vdW-DF2": 3.87, "r²SCAN+rVV10": 4.39, "optB88-vdW": 3.93, "RPBE": 5.96, "range": "2.09 eV, 46% of their mean size (0.52 eV without RPBE)", "signs": "agree"}, "in_rev-vdW-DF2": {"bonded": "C to 1 Rh (×5)", "bonds_to_the_slab_Å": {"C5–Rh(s)": [2.21], "C6–Rh(s)": [2.19], "C8–Rh(s)": [2.17], "C10–Rh(s)": [2.17], "C12–Rh(s)": [2.17]}, "own_bonds_Å": {"C1–C5": 1.5, "C5–C6": 1.47, "C6–C8": 1.43, "C8–C10": 1.48, "C5–C12": 1.44, "C10–C12": 1.48}, "bader_charge_e": -0.12, "bader_charges_e": {"C1": 0.04, "C5": -0.06, "C6": -0.1, "C8": -0.09, "C10": -0.09, "C12": -0.1}, "work_function_eV": {"clean": 5.15, "with_it": 4.4}, "d_band_centre_of_the_bonded_atoms_when_clean_eV": -1.68, "largest_move_of_a_slab_atom_Å": 0.14, "wavenumbers_cm-1": "71 91 128 163 183 302 325 363 379 572 586 605 739 765 775 817 856 879 922 937 977 1001 1021 1155 1197 1257 1281 1325 1358 1398 1419 1435 2911 2975 3007 3034 3076 3080 3094", "poses_and_their_eV_above_it_on_the_structures_mesh": [["C to 1 Rh (×5)", 0.0], ["C to 1 Rh (×5)", 0.06], ["C to 1 Rh (×5)", 0.09], ["C to 1 Rh (×5)", 0.11], ["C to 1 Rh (×4)", 0.23]], "structure_Å": "C1 0.00 0.00 2.85; H2 0.75 -0.79 2.71; H3 0.42 0.94 2.46; H4 -0.17 0.13 3.93; C5 -1.29 -0.34 2.16; C6 -2.44 0.58 2.14; H7 -2.41 1.56 2.61; C8 -3.62 -0.18 1.86; H9 -4.63 0.11 2.16; C10 -3.24 -1.58 1.58; H11 -3.91 -2.40 1.87; C12 -1.79 -1.65 1.86; H13 -1.30 -2.58 2.17; Rh(s) -0.92 -0.86 0.04; Rh(s) -3.04 0.87 0.05; Rh(s) -3.36 -1.69 -0.58"}, "run_times": ["a search for a fragment's poses with the learned potential PET-MAD (85 atoms): 475 s on 16 vCPUs (AMD EPYC).", "relaxations with a learned potential, and not DFT (85 atoms): 21 s on one shared H100.", "rev-vdW-DF2 relaxation of a slab, 6 runs (72 to 85 atoms): 34 to 814 s each on 16 vCPUs (AMD EPYC, Intel Xeon).", "rev-vdW-DF2 single point on a slab, with a search for lower electronic states, 3 runs (72 to 85 atoms): 25 to 363 s each on 16 vCPUs (AMD EPYC).", "r²SCAN+rVV10 single point on a slab, with a search for lower electronic states, 2 runs (72 to 85 atoms): 122 to 192 s each on 16 vCPUs (AMD EPYC).", "optB88-vdW single point on a slab, with a search for lower electronic states, 2 runs (72 to 85 atoms): 38 to 52 s each on 16 vCPUs (AMD EPYC).", "RPBE single point on a slab, with a search for lower electronic states, 2 runs (72 to 85 atoms): 29 to 116 s each on 16 vCPUs (AMD EPYC, Intel Xeon).", "rev-vdW-DF2 force constants of an adsorbate by finite differences in the DFT code, 3 runs (85 atoms): 401 to 1,156 s each on 16 vCPUs (AMD EPYC, Intel Xeon)."]}